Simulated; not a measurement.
{"formula": "La2WO6", "space_group": "P2_12_12_1", "property": "refractive index and optical absorption", "method": {"name": "r²SCAN by independent particles, moved to HSE06's gap, without excitons, local fields, phonons or spin–orbit coupling", "program": "dft", "known_error": "In our tests on 54 crystals with direct gaps over 1.2 eV, it missed the refractive index measured below the gap by 3% on average, while Abbe numbers were about a quarter too high, and absorption near the edge was often only half the measured."}, "notes": ["If p, d or f levels of W form a band edge, spin–orbit coupling mixes them, which can brighten a weak or forbidden transition, though not one that parity forbids. r²SCAN misplaces the f levels of La, so the transitions from or to them are unreliable.", "The onsets share the error of HSE06's gap. In our tests on 35 oxides of early transition metals to which it gave over 4 eV, HSE06's gap was always wider than the measured one, mostly an edge of absorption, by 1.0 eV on average.", "Coordinates of k are in the reciprocal axes of the conventional cell.", "The remaining notes are on the crystal's structure and ground state.", "In a wide-gap oxide of Ti, V, Nb, Ta, Mo or W, the gap in r²SCAN is typically 0 to 15% below the measured edge of absorption, by our tests."], "caution": "Some of these results are doubtful; see the notes after them.", "structure": {"cell": {"a": 7.517, "b": 10.39, "c": 12.809}, "sites": [["La", "4a", 0.02, 0.2229, 0.4131], ["La", "4a", 0.0676, 0.0844, 0.9154], ["La", "4a", 0.2367, 0.0476, 0.1739], ["La", "4a", 0.2387, 0.5544, 0.3657], ["W", "4a", 0.0353, 0.3778, 0.1308], ["W", "4a", 0.051, 0.7287, 0.819], ["O", "4a", 0.0011, 0.2928, 0.8162], ["O", "4a", 0.0227, 0.5576, 0.7701], ["O", "4a", 0.0256, 0.2033, 0.081], ["O", "4a", 0.0286, 0.9433, 0.0704], ["O", "4a", 0.0496, 0.5451, 0.2069], ["O", "4a", 0.0986, 0.9474, 0.4814], ["O", "4a", 0.1514, 0.2485, 0.6107], ["O", "4a", 0.1746, 0.6571, 0.9351], ["O", "4a", 0.1747, 0.3042, 0.2485], ["O", "4a", 0.1768, 0.8821, 0.8505], ["O", "4a", 0.1788, 0.8518, 0.2943], ["O", "4a", 0.2509, 0.5897, 0.5556]], "relaxed_in": "r²SCAN", "starting_structure": "a calculated one from the Materials Project"}, "values": {"refractive_index_at_long_wavelengths": 2.14, "electronic_permittivity": 4.59, "refractive_index_at_589_nm": 2.2, "refractive_index_at_589_nm_by_polarisation": {"along a": 2.2, "along b": 2.18, "along c": 2.22}, "birefringence_at_long_wavelengths": 0.033, "birefringence_at_589_nm": 0.036, "abbe_number": 29, "onset_of_direct_absorption_at_1_per_μm_eV": 4.84, "onset_above_band_gap_eV": 0.07, "onset_of_direct_absorption_at_10_per_μm_eV": 5.01, "direct_absorption_at_589_nm_per_μm": 0, "efficiency_of_an_ideal_solar_cell_0.5_μm_thick_by_direct_absorption_percent": 0.0}, "ground_state": {"method": "r²SCAN", "program": "dft", "energy_above_hull_meV_per_atom": 7, "magnetic_order": "none"}, "notes_on_the_results": {"notes": ["Every transition is moved up by 1.05 eV, which makes the least direct gap 4.81 eV, as in HSE06. The band gap in HSE06 is 4.77 eV, and without phonons nothing is absorbed between the two.", "The transition across r²SCAN's least direct gap, at a point near k = (0.03, 0.07, 0.26), is weak: its Kane energy 2|p|²/m is 0.03 eV, as a mean over polarisations (0.03 along a, 0.02 along b and 0.05 along c). That is summed over the 2 transitions within about 0.03 eV of the lowest. The first transition at that point whose mean Kane energy is 1 eV or more lies 0.47 eV higher.", "The polarisations' onsets lie close together: their spread, from where one reaches 1 per μm to where all do, is 0.02 eV.", "Up to 12 eV, the mean ε₂, smoothed, has peaks of 6.2 at 5.9 eV, 5.0 at 7.2 eV and 5.7 at 10.8 eV.", "Spin–orbit coupling, which is left out, narrows the least direct gap by 0.08 eV, and may move the onsets by as much.", "The remaining notes are on the crystal's structure and ground state.", "The crystal lies 7 meV per atom above another structure of this formula, one from the Materials Project in space group P2_12_12_1 too but with its atoms arranged differently."]}, "run_times": {"this_property": ["HSE06 single point with band energies (72 atoms, 4 k-points, bands at 9 k-points): 3.8 min on 32 vCPUs (AMD EPYC).", "r²SCAN single point with independent-particle optics, 2 runs (72 atoms, 24 k-points): 3.1 min (1 k-point for the optics, 355 empty bands) and 44 min (445 empty bands) on 16 vCPUs (AMD EPYC).", "Together these used 14 vCPU-hours."]}}